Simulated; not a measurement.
{"formula": "NbSe1.5S0.5", "space_group": "P6_3/mmc", "property": "random alloy", "of": {"alloy": "Nb(Se1-xSx)2", "x": 0.25}, "method": {"name": "r²SCAN+rVV10 on a special quasirandom cell of 60 atoms, at 0 K and without the entropy of mixing", "program": "The DFT code, and icet 4.0 for the arrangement", "known_error": "We have no test on such alloys, and in our tests on eight alloys of two metals, the mixing energy missed the measured or fitted one by 17 meV per atom on average, and by 48 in Cu–Au."}, "notes": ["In our tests on small cells of metals, the k-points left errors of up to 4 meV per atom in the mixing energy. That couldn't be checked here, and the error may be larger.", "In our tests on metals, r²SCAN made strong magnets' moments 14% too large on average, and gave moments to many that have no magnetic order, which can also shift a mixing energy.", "Without a U, r²SCAN's gap in a compound with moments on an open d shell can be several times too narrow, or missing.", "The distances are means over each shared site's 3 nearest atoms.", "The formation energy is relative to bcc Nb, trigonal Se and orthorhombic S₈."], "structure": {"cell": {"a": 3.442, "c": 12.69}, "sites": [["Nb", "2b", 0, 0, 0.25], [{"Se": 0.75, "S": 0.25}, "4f", "1/3", "2/3", 0.121]], "relaxed_in": "r²SCAN+rVV10", "starting_structure": "one between the relaxed NbSe2 and NbS2, both begun in the structure of NbSe2, which is a measured one from the Crystallography Open Database"}, "values": {"mixing_energy_meV_per_atom": 1.8, "interaction_parameter_eV_per_shared_site": 0.015, "formation_energy_eV_per_atom": -1.061, "net_spin_moment_μB_per_atom": 0.28, "mean_sizes_of_spin_moments_in_atomic_spheres_μB": {"Nb": 0.47}, "density_g_per_cm3": 5.8, "volume_Å3_per_atom": 21.7, "volume_above_vegards_law_percent": 0.4, "mean_nearest_neighbour_distances_Å": {"Nb–Se": 2.61, "Nb–S": 2.48}}, "ground_state": {"method": "r²SCAN+rVV10", "program": "dft", "energy_above_hull_meV_per_atom": 7}, "notes_on_the_results": {"notes": ["The cell has no gap in r²SCAN+rVV10, so HSE06 wasn't run.", "By a learned potential, NbS2 would distort in this structure and gain 2 meV per atom. Its energy and volume leave that out, while the alloy's cell was free to distort, so the mixing energy may be too low, and the departure from Vegard's law may be the distortion's.", "Among measured and predicted phases the hull is of NbSe2 (P6_3/mmc), Nb3S5 (P1) and NbSe3 (P2_1/m), and lies 5 meV per atom below the end members in this structure, from which the mixing energy is taken.", "The cell's spins were started in the ferromagnetic order that was found for NbSe2. Another cell, which was started in NbS2's order, gave a mixing energy of 3.2 meV per atom, at x = 0.25. No other start was tried, so a lower state may exist, and a real alloy's spins may be disordered. The mixing energy is taken from each end member's own lowest state, which for NbS2 is antiferromagnetic.", "The structure is the supercell's average, in NbSe2's symmetry, and the atoms lie up to 0.15 Å from its sites. A learned potential took the relaxation's first steps, and DFT finished it.", "Another structure of this formula, one from OQMD in space group P3m1, lies 1 meV per atom above the crystal, which counts as a tie, and has nearly the same volume."]}, "run_times": {"this_property": ["r²SCAN+rVV10 single point, 7 runs (6 atoms): from 6 s (363 k-points, light settings) to 12 s (576 k-points, spin-polarised, light settings) on 4 vCPUs (AMD EPYC), summing to 64 s.", "r²SCAN+rVV10 single point, 7 runs (spin-polarised, light settings): from 6 s (12 atoms, 242 k-points) to 30 s (24 atoms, 108 k-points) on 16 vCPUs (AMD EPYC), summing to 1.7 min.", "r²SCAN+rVV10 relaxation, 7 runs (spin-polarised): from 11 s (6 atoms, 363 k-points, 7 steps) to 92 s (24 atoms, 40 k-points, 7 steps) on 16 vCPUs, summing to 3.5 min.", "r²SCAN+rVV10 single point with band energies, 2 runs (6 atoms, 768 k-points, spin-polarised): 6 s (bands at 38 k-points) and 11 s (bands at 144 k-points) on 16 vCPUs (AMD EPYC).", "The learned potential PET-MAD, first guess at the structure, which DFT may not use (6 atoms): 17 s on 4 vCPUs (AMD EPYC).", "r²SCAN+rVV10 single point, 5 runs (6 atoms): from 9 s (576 k-points, light settings) to 78 s (672 k-points, spin-polarised) on 4 vCPUs (Intel Xeon), summing to 2.1 min.", "r²SCAN+rVV10 single point, 12 runs (spin-polarised): from 5 s (12 atoms, 288 k-points, light settings) to 12 min (60 atoms, 90 k-points) on 16 vCPUs, summing to 20 min.", "r²SCAN+rVV10 relaxation, 7 runs (spin-polarised): from 7 s (6 atoms, 1,024 k-points, 4 steps) to 20 min (60 atoms, 32 k-points, 6 steps) on 16 vCPUs, summing to 26 min.", "r²SCAN+rVV10 single point with band energies, 3 runs (24 atoms, 256 k-points, spin-polarised): from 17 s (bands at 19 k-points) to 70 s (bands at 62 k-points) on 16 vCPUs, summing to 1.8 min.", "The learned potential PET-OMat, relaxations of the shaken end members, with the choice of their supercell, 2 runs: 75 s (60 atoms) and 1.7 min (48 atoms) on 4 vCPUs (AMD EPYC).", "icet and the learned potential PET-OMat, search for a special quasirandom structure, and its relaxation to start DFT from, 2 runs: 2.1 min (48 atoms) and 2.9 min (60 atoms) on 4 vCPUs (AMD EPYC).", "r²SCAN+rVV10 relaxation, unconverged (60 atoms, 32 k-points, spin-polarised, 6 steps): 8.9 min on 16 vCPUs (AMD EPYC).", "Together these used 17 vCPU-hours.", "Its runs, timed or not, include those on its pure end members."]}}